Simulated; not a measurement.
{"formula": "SnSi2O6", "space_group": "C2/c", "property": "orbital make-up of the electronic states", "method": {"name": "r²SCAN, with Löwdin's projections of the states", "program": "our DFT code", "known_error": "In our tests on 61 crystals, our DFT code and VASP agreed within 0.05 eV on a centre and 1 point on a share nine times in ten, but another choice of orbitals often changes a share by 10 to 60% of itself, and typically moves a centre by 0.1 eV, or by 0.3 for an early metal's d and 0.7 for a metal's p."}, "notes": ["Our DFT code projects the states on free atoms' orbitals, made orthogonal by Löwdin's method, and our own script averages over energy, so counts and shares are approximate.", "A shell's centre is the mean energy of the middle 80% of its filled states, over all its element's atoms, and its marks are the means around their 10% and 90% points. Its count includes its share of the bonds, so a formally empty shell has one too.", "What a shell has below the lowest energy that is counted, as in the 2s bands of N, O and F, is left out, so its count can be short.", "Energies are from the valence-band top, and states are counted down to −12 eV, or −17 for Sn 5s. A shell may have gaps between its marks, so its centre is a mean and needn't be a level. Weight in a distant band can pull a mark far out, and the centre too.", "The shares of the highest filled and the lowest empty state are means over any states that are degenerate with them. Those within 0.3 eV can differ, since a flatter band nearby can outweigh that state.", "The rest of the states lies in shells that aren't named, such as most elements' outer s, or in no orbital, as between the atoms.", "These states are calculated without spin–orbit coupling, which would split Sn 5p.", "The remaining notes are on the crystal's structure and ground state.", "The gap in r²SCAN is typically 20 to 30% too narrow, by our tests."], "values": {"filled_shells": {"Sn 5s": {"electrons_per_atom": 0.6, "centre_eV": -7.09, "lower_mark_eV": -8.2, "upper_mark_eV": -4.4}, "Sn 5p": {"electrons_per_atom": 0.9, "centre_eV": -4.38, "lower_mark_eV": -6.1, "upper_mark_eV": -2.1}, "Si 3p": {"electrons_per_atom": 0.9, "centre_eV": -4.35, "lower_mark_eV": -6.6, "upper_mark_eV": -1.6}, "O 2p": {"electrons_per_atom": 5.1, "centre_eV": -2.59, "lower_mark_eV": -6.4, "upper_mark_eV": -0.5}}, "shares_within_0.3_eV_of_the_valence_band_top_percent": {"O 2p": 98, "the rest": 1}, "shares_within_0.3_eV_of_the_conduction_band_bottom_percent": {"Sn 5s": 46, "O 2p": 15, "Si 3p": 3, "Sn 5p": 1, "the rest": 35}, "shares_of_the_highest_filled_state_percent": {"O 2p": 99, "the rest": 1}, "shares_of_the_lowest_empty_state_percent": {"Sn 5s": 47, "O 2p": 12, "Si 3p": 3, "the rest": 38}}, "structure": {"cell": {"a": 9.703, "b": 8.918, "c": 5.355, "beta": 109.58}, "sites": [["Sn", "4e", 0, 0.1085, 0.25], ["Si", "8f", 0.1982, 0.4163, 0.2387], ["O", "8f", 0.1195, 0.0689, 0.6461], ["O", "8f", 0.143, 0.4934, 0.462], ["O", "8f", 0.1474, 0.2452, 0.1973]], "relaxed_in": "r²SCAN", "starting_structure": "a calculated one from the Materials Project"}, "ground_state": {"method": "r²SCAN", "program": "our DFT code", "energy_above_hull_meV_per_atom": 52, "magnetic_order": "none"}, "run_times": {"this_property": ["Our DFT code, r²SCAN single point with density of states (18 atoms, 80 k-points, 891-point k-mesh for the density of states): 25 s on 16 vCPUs (AMD EPYC)."]}}